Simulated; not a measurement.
{"formula": "TaCl4", "space_group": "C2/m", "property": "relaxed structure and ground state", "method": {"name": "PBEsol", "program": "VASP 6.6.1", "in_general": "The crystal is relaxed with density functional theory in VASP, a plane-wave PAW code, using PBEsol, a GGA functional, with spin. DFT starts from a learned potential's guess (PET-MAD or PET-OMat) where that lies near the starting structure, and from the starting structure too where the guess goes far. A few collinear magnetic orders are tried wherever a moment survives, and the relaxation keeps the starting symmetry unless such an order lowers it. All this is at 0 K, for perfectly ordered crystals, without zero-point energy, spin–orbit coupling, a Hubbard U or long-range dispersion forces. VASP gives the energies, forces and stresses, and our own optimiser moves the atoms and the cell, with the stress corrected for the finite cutoff."}, "values": {"volume_Å3_per_atom": 26.77, "density_g_per_cm3": 4.0, "formation_energy_eV_per_atom": -1.381, "band_gap_eV": 1.12, "least_direct_gap_eV": 1.19, "magnetic_order": "none"}, "structure": {"cell": {"a": 12.378, "b": 6.721, "c": 8.501, "beta": 130.78}, "sites": [["Ta", "4g", 0, 0.2198, 0], ["Cl", "4i", 0.2027, 0, 0.1713], ["Cl", "4i", 0.3244, 0, 0.8516], ["Cl", "8j", 0.0234, 0.2453, 0.2906]], "relaxed_in": "PBEsol", "starting_structure": "a measured one from the Crystallography Open Database", "before_relaxation": {"space_group": "C2/m", "cell": {"a": 11.898, "b": 6.775, "c": 8.145, "beta": 131.53}, "sites": [["Ta", "4g", 0, 0.2203, 0], ["Cl", "4i", 0.2129, 0, 0.1855], ["Cl", "4i", 0.3129, 0, 0.8363], ["Cl", "8j", 0.023, 0.2438, 0.3017]]}}, "measured": ["Measured at an unlisted temperature: a = 11.898 Å, b = 6.775 Å, c = 8.145 Å and β = 131.53° (Zeitschrift für Kristallographie 211, 818, 1996; COD 8103875). The relaxed volume is 9.0% larger. In the measured cell, the relaxed fractional coordinates put every atom within 0.11 Å of its measured place."], "notes_on_the_results": {"notes": ["Relaxed TaCl₄: space group C2/m, 10 atoms in the primitive cell, 26.77 Å³ per atom, 4.00 g/cm³", "Neighbours: Ta has 6 Cl (2 at 2.30, 2 at 2.41 and 2 at 2.51 Å) and 1 Ta at 2.95 Å [TaCl₆ octahedron, angles 83 to 105°]. Cl1 has 2 Ta at 2.41 Å (75° apart). Cl2 has 2 Ta at 2.51 Å (97° apart). Cl3 has 1 Ta at 2.30 Å.", "The strongest bonds, judged by their lengths, form chains, and the shortest contact between those is Cl–Cl at 3.80 Å.", "Formation energy: −1.381 eV per atom, from bcc Ta (space group Im-3m) and Cl₂ molecules.", "Magnetism: no moments. No lower state came from starting with parallel or opposed spins.", "Band gap (PBEsol): 1.12 eV, indirect, from the zone-boundary point k = (0.5, 0.5, −0.5) to Γ. The least direct gap is 1.19 eV, at Γ. Here k is in the reciprocal axes of the conventional cell."]}, "run_times": {"this_calculation": ["VASP, PBEsol single point, 3 runs (10 atoms, 24 k-points, light settings): from 26 s to 39 s (both of those: spin-polarised) on 16 vCPUs, summing to 93 s.", "The learned potential PET-OMat, finite-difference Hessian to precondition DFT's relaxation, 2 runs (10 atoms): 7 to 8 s each on 4 vCPUs.", "VASP, PBEsol relaxation, 2 runs (10 atoms): 84 s (24 k-points, 6 steps) and 2.2 min (100 k-points, 3 steps) on 16 vCPUs (AMD EPYC).", "VASP, PBEsol single point with band energies (10 atoms, 45 k-points, bands at 89 k-points): 77 s on 16 vCPUs (AMD EPYC).", "Together these used 1.7 vCPU-hours."]}}